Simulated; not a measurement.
{"formula": "TaCo3In2", "space_group": "P4/mmm", "property": "Bader charges", "method": {"name": "r²SCAN, with Bader's analysis of the density", "program": "our DFT code", "known_error": "In our tests on over 100 crystals, our DFT code's and VASP's mean charges of an element differed by 0.01 e in the median, and by about 0.3 e at most, in perchlorates, where our DFT code's match a calculation with all the electrons."}, "notes": ["Sites are numbered by element in the order of the structure's list, and are given only where an element's atoms differ by 0.05 e or more.", "A Bader charge is not an oxidation state: in a salt it's usually smaller, and in an alloy it also counts how the atoms share the space.", "Our own script averages the atoms' charges, and gives any maximum of the density on a bond between two like atoms of a non-metal or metalloid to those atoms.", "Electrons between the atoms, as in an electride, count as an atom's unless the density has a maximum there.", "The values leave out spin–orbit coupling.", "The remaining notes are on the crystal's structure and ground state.", "r²SCAN puts the magnetic metals Cr, Fe and Co too low in energy beside many of their compounds, so one that has been made can seem unstable, most of all where that element is among its competing phases.", "r²SCAN can give a metal moments that are too large, or that the real one lacks, and can choose the wrong order."], "values": {"mean_charges_e": {"Ta": 1.11, "Co": -0.54, "In": 0.25}, "charges_of_unlike_sites_e": {"Co1": -0.32, "Co2": -0.65}, "mean_basin_volumes_Å3": {"Ta": 13.8, "Co": 14.0, "In": 16.8}}, "structure": {"cell": {"a": 3.115, "c": 9.208}, "sites": [["Ta", "1a", 0, 0, 0], ["Co", "1d", 0.5, 0.5, 0.5], ["Co", "2h", 0.5, 0.5, 0.1483], ["In", "2g", 0, 0, 0.3321]], "relaxed_in": "r²SCAN", "starting_structure": "a guess, made by putting other elements into a known structure and scaling its cell"}, "ground_state": {"method": "r²SCAN", "program": "our DFT code", "energy_above_hull_meV_per_atom": 89, "magnetic_order": "antiferromagnetic"}, "run_times": {"this_property": ["Our DFT code, r²SCAN single point with Bader charges (12 atoms, 512 k-points, spin-polarised): 36 s on 16 vCPUs (AMD EPYC)."]}}